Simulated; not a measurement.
{"material": "amorphous SiO₂/largely crystalline HfO₂ with an oxide layer of 75% Sc and 25% Ag", "family": "dipole layers between amorphous silica and largely crystalline hafnia", "design": {"dopant": "Sc", "codopant": "Ag", "share": 25}, "added_cations_1e14_per_cm2": {"Ag": 1.81, "Sc": 5.44}, "method": "Learned potentials made this structure. NEP89 quenched the two films, and PET-MAD relaxed them, and then, with every mass set to 25 u, melted the middle of the stack at 5000 K, held it at 3200 K for 4.5 ps, cooled it to 1400 K in 9 ps and then to 100 K, and relaxed it. r²SCAN at 500 eV (PAW, Γ point, dipole correction) then relaxed it for up to 12 steps, towards 0.12 eV/Å. Atoms tagged 0 stayed where the potentials put them, and those tagged 2 moved as one body. The undoped stacks' and crystalline oxides' values were calculated beforehand in the DFT code, with the same PAW files. A threshold shift is the vacuum step of a blank, which is the same stack with a layer of HfO₂, less this stack's.", "check_against_measurements": "This method missed its check: for six elements, differences between mean shifts were 0.32 V off, where 0.25 was allowed and predicting no change gives 0.44. That supports a large change's direction, and not its size. The other quantities are unchecked. No measured shift was compared for Ag. Measured with Sc alone, in other stacks: −0.05 V for a whole film of its oxide, with fixed charge taken out (Adachi et al., ECS Transactions 11(4), 157, 2007).", "limits": "There is no silicon channel, gate metal or fixed charge, and the layer was put at the interface by hand. The potentials have no explicit long-range electrostatics. PET-MAD's energies favour large dipoles more than r²SCAN's do, so it probably exaggerates differences between layers. The slab's free faces can set its gap. The melt's height is fixed by an assumed volume for each oxide, which the added thickness mostly repeats.", "note": "This is one small glass. Its step scatters from glass to glass by 0.6 to 1.2 V, depending on the layer, so only the mean of many is a prediction. A state's shares are as the DFT code divides it among the atoms, and another division would give other shares.", "zero_of_the_shifts": "The blank only adds HfO₂ to HfO₂, which should shift nothing, yet its vacuum step lies 0.26 ± 0.05 V from that of the stack with no layer, for an unknown cause. So the zero of these shifts is unsure by about that much, and those from the blank were mostly more negative than the measured ones.", "threshold_shift_of_all_cells_V": {"mean": -0.388, "standard_error": 0.074, "cells": 125, "mean_from_the_stack_with_no_layer": -0.122}, "r2SCAN": {"vacuum_step_hafnia_less_silica_eV": -1.062, "slab_gap_eV": 3.395, "highest_filled_state_shares": {"Si": 0.02, "O": 0.43, "Hf": 0.0, "Sc": 0.01, "Ag": 0.53}, "lowest_empty_state_shares": {"Si": 0.04, "O": 0.43, "Hf": 0.01, "Sc": 0.04, "Ag": 0.48}, "threshold_shift_V": -0.464, "largest_force_left_eV_per_angstrom": 0.095, "dopants": {"Ag": {"effective_coordination_number": 4.27, "oxygen_bond_angstrom": 2.476, "share_of_its_oxygens_on_Si": 1.0, "share_of_its_oxygens_on_Hf": 0.11}, "Sc": {"effective_coordination_number": 4.89, "oxygen_bond_angstrom": 2.09, "share_of_its_oxygens_on_Si": 0.39, "share_of_its_oxygens_on_Hf": 0.64}}, "Si_O_Si_bridges": 42, "oxygens_on_one_Si": 12, "O_O_bonds": 0}, "structure_from_the_learned_potentials": {"cell_angstrom": [10.5, 10.5, 29.0], "elements": "Si Si O O Si O Si O Si Si O O O O O O Si O O Si O O Si O O O O O Si O O O O Si O O Si Si O O Si O Si Si O O Si Si O O O O O O Si O O O O O O O Si O O Si O Si Si O O Si O O O Hf Hf O Hf Hf O Hf Hf O O O O O O Hf O O O O O O O O O Hf Hf O O O Hf Hf O O O Hf O O O O Hf O Hf O O Hf Hf O Hf Hf Hf Hf O O O O O Hf O Hf O O O O O Hf O O O Hf O O O O O O O Sc Sc Sc Sc Sc O Ag O Ag Sc O", "tags": "101011110001111000100001101100000001100111100011101010011100011000010001112212221112122122111221222121121112122221211122121121211122221121211122111111111111111111", "positions_angstrom": [[10.124, 5.032, 11.315], [3.743, 7.962, 6.532], [10.081, 8.31, 13.657], [6.683, 7.696, 8.427], [7.291, 4.23, 12.732], [1.318, 7.911, 9.849], [6.237, 9.449, 12.318], [2.706, 5.626, 9.595], [7.82, 4.75, 7.585], [2.595, 2.684, 7.861], [5.491, 1.182, 6.698], [6.763, 10.01, 15.688], [3.728, 3.211, 12.973], [5.972, 0.28, 13.176], [5.895, 9.816, 10.755], [7.615, 5.301, 9.103], [2.109, 6.927, 8.841], [10.08, 1.79, 8.698], [5.994, 6.706, 10.824], [6.416, 6.373, 9.311], [4.412, 10.348, 8.66], [3.906, 3.559, 8.18], [4.159, 0.345, 7.124], [7.766, 8.968, 12.506], [5.368, 8.168, 12.819], [9.396, 4.462, 7.421], [5.611, 1.819, 15.49], [4.443, 1.496, 10.973], [6.806, 7.455, 6.815], [1.114, 6.364, 7.709], [6.284, 1.548, 9.195], [2.072, 2.208, 9.297], [2.573, 7.153, 5.68], [4.028, 4.717, 9.301], [5.128, 5.672, 8.648], [0.063, 3.886, 10.221], [10.165, 7.909, 9.93], [6.64, 1.864, 7.629], [7.368, 5.939, 6.559], [4.485, 4.131, 10.686], [0.296, 1.391, 12.983], [8.667, 4.61, 11.956], [9.333, 9.272, 12.592], [9.496, 8.738, 6.887], [3.752, 9.564, 6.232], [1.523, 3.654, 7.188], [5.4, 0.296, 16.107], [0.538, 2.362, 9.914], [6.333, 3.086, 12.034], [0.493, 5.216, 5.492], [6.37, 5.541, 13.044], [6.892, 3.44, 7.352], [0.834, 5.242, 12.376], [9.544, 8.254, 8.448], [1.056, 6.641, 6.117], [9.802, 6.439, 10.495], [9.889, 9.042, 11.065], [0.51, 1.601, 11.359], [3.296, 7.754, 8.096], [2.926, 1.389, 6.971], [8.011, 1.134, 7.232], [1.523, 0.536, 13.64], [4.729, 2.942, 11.733], [10.473, 7.84, 5.935], [5.292, 7.533, 6.199], [9.605, 1.288, 7.204], [10.063, 10.273, 6.822], [5.245, 0.526, 9.906], [0.107, 3.94, 6.484], [7.954, 8.522, 6.345], [10.096, 2.412, 6.095], [5.347, 6.605, 12.334], [1.297, 0.44, 17.837], [8.751, 2.364, 19.372], [2.009, 3.876, 21.691], [8.729, 0.375, 23.073], [7.686, 5.891, 16.972], [4.727, 7.38, 21.498], [3.482, 0.377, 23.083], [6.143, 2.126, 21.972], [1.254, 6.173, 15.223], [1.824, 8.846, 18.011], [2.007, 2.417, 18.069], [9.98, 3.879, 21.487], [3.41, 4.183, 17.981], [9.978, 0.378, 21.491], [4.778, 2.13, 23.449], [6.23, 7.433, 17.809], [4.728, 0.381, 21.495], [0.896, 5.627, 21.973], [8.622, 5.785, 18.956], [3.291, 4.85, 15.441], [8.593, 3.939, 17.328], [9.977, 7.378, 21.488], [2.008, 7.379, 21.693], [9.099, 5.714, 15.494], [10.026, 2.13, 23.447], [7.586, 9.128, 23.497], [7.586, 5.623, 23.502], [7.432, 9.157, 17.79], [6.143, 9.127, 21.975], [0.774, 4.064, 17.624], [0.709, 2.266, 19.744], [2.335, 2.127, 23.508], [9.895, 7.281, 19.406], [7.637, 2.141, 17.738], [5.471, 5.613, 19.777], [2.336, 9.128, 23.507], [0.702, 9.038, 19.7], [3.48, 7.377, 23.084], [7.258, 0.377, 21.681], [4.728, 3.884, 21.497], [2.008, 0.377, 21.694], [5.95, 9.157, 19.807], [0.895, 2.127, 21.976], [5.997, 2.041, 19.921], [10.294, 7.489, 15.529], [5.941, 3.317, 17.78], [10.027, 9.123, 23.447], [8.732, 7.373, 23.074], [9.854, 4.07, 19.196], [7.585, 2.124, 23.496], [4.745, 0.37, 19.467], [4.817, 7.467, 19.192], [0.894, 9.126, 21.976], [2.125, 5.573, 16.976], [7.258, 3.877, 21.682], [3.53, 9.322, 19.017], [1.168, 9.021, 16.062], [9.435, 0.371, 13.064], [7.255, 7.375, 21.689], [3.48, 3.877, 23.084], [10.027, 5.624, 23.444], [8.731, 3.874, 23.072], [0.593, 5.595, 19.923], [6.171, 5.198, 16.011], [4.778, 5.628, 23.459], [8.507, 1.856, 15.895], [2.335, 5.628, 23.504], [4.831, 3.702, 19.367], [3.158, 7.066, 17.968], [8.566, 8.715, 19.351], [4.78, 9.13, 23.453], [6.141, 5.625, 21.98], [0.563, 7.132, 17.666], [3.517, 1.974, 19.308], [2.572, 2.162, 16.21], [0.028, 2.701, 13.879], [5.841, 0.422, 17.733], [3.925, 10.195, 15.928], [3.802, 6.166, 12.605], [2.033, 0.372, 15.624], [9.331, 3.628, 15.271], [2.57, 4.864, 13.539], [7.326, 1.292, 14.392], [4.857, 3.776, 16.085], [8.585, 0.313, 17.96], [1.797, 7.49, 12.35], [7.716, 3.401, 14.062], [3.704, 0.592, 13.202], [10.002, 0.533, 19.355], [8.57, 7.88, 16.695]]}, "structure_after_r2SCAN": {"cell_angstrom": [10.5, 10.5, 29.0], "elements": "Si Si O O Si O Si O Si Si O O O O O O Si O O Si O O Si O O O O O Si O O O O Si O O Si Si O O Si O Si Si O O Si Si O O O O O O Si O O O O O O O Si O O Si O Si Si O O Si O O O Hf Hf O Hf Hf O Hf Hf O O O O O O Hf O O O O O O O O O Hf Hf O O O Hf Hf O O O Hf O O O O Hf O Hf O O Hf Hf O Hf Hf Hf Hf O O O O O Hf O Hf O O O O O Hf O O O Hf O O O O O O O Sc Sc Sc Sc Sc O Ag O Ag Sc O", "tags": "101011110001111000100001101100000001100111100011101010011100011000010001112212221112122122111221222121121112122221211122121121211122221121211122111111111111111111", "positions_angstrom": [[10.23, 5.045, 11.235], [3.743, 7.962, 6.532], [10.109, 8.126, 13.466], [6.683, 7.696, 8.427], [7.44, 4.182, 12.627], [1.363, 7.942, 9.833], [6.311, 9.33, 12.189], [2.709, 5.63, 9.584], [7.82, 4.75, 7.585], [2.595, 2.684, 7.861], [5.491, 1.182, 6.698], [6.941, 9.597, 15.355], [4.166, 3.163, 13.13], [6.153, 0.211, 12.968], [5.9, 9.706, 10.644], [7.615, 5.301, 9.103], [2.109, 6.927, 8.841], [10.08, 1.79, 8.698], [5.986, 6.688, 10.813], [6.416, 6.373, 9.311], [4.412, 10.348, 8.66], [3.906, 3.559, 8.18], [4.159, 0.345, 7.124], [7.823, 8.783, 12.306], [5.431, 8.113, 12.807], [9.396, 4.462, 7.421], [5.859, 1.473, 15.175], [4.532, 1.47, 10.995], [6.806, 7.455, 6.815], [1.114, 6.364, 7.709], [6.284, 1.548, 9.195], [2.072, 2.208, 9.297], [2.573, 7.153, 5.68], [4.028, 4.717, 9.301], [5.128, 5.672, 8.648], [0.106, 3.888, 10.145], [10.219, 7.918, 9.888], [6.64, 1.864, 7.629], [7.368, 5.939, 6.559], [4.358, 4.08, 10.714], [0.358, 1.222, 12.863], [8.814, 4.636, 11.922], [9.365, 9.149, 12.471], [9.496, 8.738, 6.887], [3.752, 9.564, 6.232], [1.523, 3.654, 7.188], [5.572, -0.079, 15.637], [0.545, 2.358, 9.88], [6.517, 3.145, 11.74], [0.493, 5.216, 5.492], [6.496, 5.479, 12.956], [6.892, 3.44, 7.352], [0.984, 5.232, 12.229], [9.544, 8.254, 8.448], [1.056, 6.641, 6.117], [9.868, 6.449, 10.442], [9.955, 9.089, 10.965], [0.473, 1.536, 11.27], [3.296, 7.754, 8.096], [2.926, 1.389, 6.971], [8.011, 1.134, 7.232], [1.565, 0.256, 13.361], [4.905, 2.932, 11.7], [10.473, 7.84, 5.935], [5.292, 7.533, 6.199], [9.605, 1.288, 7.204], [10.063, 10.273, 6.822], [5.276, 0.489, 9.891], [0.107, 3.94, 6.484], [7.954, 8.522, 6.345], [10.096, 2.412, 6.095], [5.413, 6.543, 12.347], [1.358, 0.037, 17.386], [8.706, 2.023, 19.019], [2.064, 3.514, 21.227], [8.783, 0.013, 22.608], [7.63, 5.605, 16.642], [4.782, 7.018, 21.033], [3.536, 0.015, 22.618], [6.197, 1.764, 21.508], [1.282, 5.782, 14.93], [1.897, 8.481, 17.645], [1.965, 2.038, 17.688], [10.034, 3.517, 21.022], [3.01, 3.879, 18.055], [10.033, 0.016, 21.026], [4.832, 1.768, 22.984], [6.25, 7.117, 17.377], [4.782, 0.018, 21.03], [0.95, 5.265, 21.508], [8.589, 5.499, 18.665], [3.333, 4.532, 15.392], [8.386, 3.684, 17.09], [10.031, 7.016, 21.023], [2.063, 7.017, 21.228], [9.124, 5.44, 15.245], [10.081, 1.767, 22.982], [7.641, 8.766, 23.032], [7.64, 5.261, 23.037], [7.445, 8.862, 17.476], [6.197, 8.765, 21.51], [0.568, 3.599, 17.077], [0.676, 1.879, 19.319], [2.39, 1.765, 23.044], [9.868, 6.983, 18.959], [7.489, 1.857, 17.446], [5.512, 5.244, 19.301], [2.391, 8.766, 23.043], [0.788, 8.668, 19.307], [3.535, 7.015, 22.62], [7.312, 0.015, 21.217], [4.782, 3.522, 21.033], [2.062, 0.015, 21.23], [6.032, 8.807, 19.348], [0.95, 1.764, 21.512], [6.042, 1.715, 19.409], [10.346, 7.151, 15.263], [5.697, 2.995, 17.261], [10.082, 8.761, 22.983], [8.786, 7.011, 22.609], [9.794, 3.724, 18.81], [7.639, 1.762, 23.031], [4.765, 0.035, 19.012], [4.86, 7.106, 18.779], [0.949, 8.764, 21.511], [2.07, 5.202, 16.804], [7.313, 3.515, 21.218], [3.608, 8.964, 18.581], [1.347, 8.602, 15.666], [9.456, 0.239, 12.994], [7.309, 7.013, 21.224], [3.535, 3.515, 22.619], [10.081, 5.262, 22.98], [8.785, 3.512, 22.607], [0.614, 5.244, 19.424], [6.216, 4.908, 15.567], [4.832, 5.266, 22.994], [8.637, 1.632, 15.692], [2.389, 5.266, 23.039], [4.734, 3.369, 18.916], [3.193, 6.698, 17.642], [8.708, 8.594, 19.044], [4.834, 8.767, 22.989], [6.195, 5.262, 21.516], [0.615, 6.794, 17.289], [3.502, 1.557, 18.893], [2.722, 1.796, 15.891], [0.19, 2.511, 13.79], [5.843, 0.044, 17.298], [4.095, 9.865, 15.351], [3.877, 6.106, 12.654], [2.167, -0.002, 15.307], [9.515, 3.394, 15.225], [2.586, 4.819, 13.515], [7.613, 1.129, 14.108], [5.0, 3.422, 15.332], [8.495, 0.053, 17.563], [1.892, 7.53, 12.424], [7.846, 3.215, 13.866], [3.782, 0.435, 13.002], [9.902, 0.124, 18.945], [8.714, 7.563, 16.549]]}, "run_times": ["melt and quench of 2 cells with the learned potential PET-MAD, 64 runs (162 atoms): 1,986 to 4,595 s each on 4 vCPUs (AMD EPYC, Intel Xeon).", "r²SCAN relaxation, 125 runs (162 atoms): 136 to 668 s each on 16 vCPUs (AMD EPYC, Intel Xeon).", "HSE06 single point, 4 runs (162 atoms): 524 to 683 s each on 16 vCPUs (AMD EPYC)."]}